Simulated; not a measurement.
{"property": "capture of carriers at a defect's level", "host": "Hf₀.₅Zr₀.₅O₂ in hafnia's polar orthorhombic form, with Hf and Zr in alternate (001) planes", "formula": "HfZrO4", "space_group": "Pc", "defect": "La on a site of Hf next to Ti on a site of Hf", "symbol": "La_Hf–Ti_Hf", "level": "(+1/0)", "method": "Every value is calculated by DFT, and not measured, in our plane-wave PAW DFT code. Each is under its method's name: the screened hybrid HSE06; DD-r²SCAN, which is r²SCAN with a share of 1/ε∞ = 0.205 of unscreened exact exchange; the middle-range hybrid HISS; or plain r²SCAN, whose gap is too narrow. The cell has 144 sites, on r²SCAN's lattice, with one mean-value k-point and smooth cutoffs centred on 510 eV (HSE06 and HISS) and 540 eV (DD-r²SCAN and r²SCAN). Each charge's start came from a search of many sites, shapes and spins in r²SCAN and HSE06, on an earlier build. HSE06 relaxed those starts. To find two states that a downhill path joins, one charge's structure is then given the other charge and relaxed. Each method relaxed both states at those spins, and followed each along the line through the minima, with closed shells kept unpolarised. Lower electronic states were searched for at both minima's structures, and not at the other points. The points take a looser SCF tolerance than the default, which moved a test's energy by under 0.2 meV. Where the carrier leaves its orbital on the defect, the difference of the two curves is extended as a straight line. Levels have Kumagai and Oba's correction (Phys. Rev. B 89, 195205), and count from that method's own band edges. The ions beyond the cell are added, as a second vibration that a point charge displaces, to the relaxation energies, Huang–Rhys factors, light, barriers and cross-sections. Cross-sections follow Alkauskas, Yan and Van de Walle (Phys. Rev. B 90, 075202), on each method's anharmonic curves. All take HSE06's electron–phonon coupling with the bands within 26 meV of the edge, uncorrected for the cell's charge, and a point charge's Sommerfeld factor at HSE06's harmonic mean mass. That analysis is by our own code. There is no spin–orbit coupling, dispersion term, vibrational entropy or narrowing of the gap by vibrations.", "lab_check": {"result": "This kind missed most of the marks that were set before it was compared with measurements. Only its levels passed. The figures are HSE06's, mostly for Si, Ge and GaN, and no gate oxide or silicon nitride was checked.", "levels": "Passed in HSE06 and DD-r²SCAN, and missed in the other two. 55 of 57 were found, and missed by 0.13 eV on average (10% of the gap), and by up to 0.67. DD-r²SCAN's missed by 0.13, HISS's by 0.18 and r²SCAN's by 0.28. Differences within a host missed by 0.14 eV, which is 90% of their mean size, though those over 0.2 eV had the right sign in 93% of pairs. The only three in oxides (Ga₂O₃ and ZnO) were all about 0.4 eV too shallow (34 to 71% of their depth). HSE06's gaps of GaN and AlN are 8% too narrow, and the other hybrids' 5 to 16% too wide. Oxides' gaps may be further off.", "relaxation_energies": "Missed. 20 were too large by 0.17 eV on average (53% of the measured mean), as an offset and not a factor, and the other hybrids' were larger still. In GaN about 0.07 eV of that comes from how the measured ones are defined. Changes within a host were good to 28%, and those over 0.1 eV had the right sign in 96% of pairs. Ten phonon energies were 37% too low, largely as they leave out the ions beyond the cell.", "light": "Missed. All 16 energies were too low, by 0.45 eV on average (17%; DD-r²SCAN's missed by 12% and HISS's by 11%) and by up to 1.3 in ZnO, though changes over 0.2 eV within a host all had the right sign. Ten widths in GaN were within 11% on average, but their order was unreliable.", "cross_sections": "Missed badly. 30 of 44 got a value. The 16 that release under three times their relaxation energy were off by a median factor of 10, and by up to 10⁵. The other 14 were off by a median factor of about 6,000, and by up to 10¹⁰ or more, nearly all too low, as were all 7 at attractive centres.", "barriers": "Missed. The cross-sections' own had a value for only 11, which missed by 0.02 eV on average, or as much as their size. Of the 16 classical barriers on the curves, 8 were under 0.1 eV, and the rest were 0.12 to 2.3 eV. So a high barrier or a small cross-section here doesn't show that the real capture is slow."}, "known_error": "A random sample, of 69 levels of 25 defects, was repeated in HSE06 in a cell about twice as large, at one k-point. In gaps over 2 eV the levels moved by 0.3% of the gap on average, the relaxation energies by 1.5% of their mean and the barriers by 5% of theirs. In narrower gaps those were 1.3%, 7% and 27%, the last mostly in a few cases. Cross-sections typically moved under twofold, but at worst by over 10⁵ (in Ge). By the later, fuller set of those repeats, about one in nine distances between the minima, and one in seven Huang–Rhys factors, moved by 10% or more. Searching 26 crossings in all coordinates changed their barriers by about 20% of their mean, and lowered 5 by over 0.1 eV. In a small cell, VASP's HSE06 repeated 172 sums of the two relaxation energies to 0.3% of their mean in the wider gaps, and to 0.5% in the narrower. In one more it ended in another electronic state, and was 55% higher. A barrier that rests on an extended curve is rough. Searching 61 defects again, with three times the random moves, found a lower state at 7 of their 183 stable charges (4%).", "definitions": "Q is the mass-weighted distance along the straight line from the higher charge's minimum (x = 0) to the lower's (x = 1). A charge's relaxation energy is its energy at the other's structure above its own minimum. Its phonon energy is from the cell's curvature along Q about that minimum, and its Huang–Rhys factor counts the phonons in its relaxation. A barrier on the curves is the least classical energy at which the two states meet, with the carrier at its band's edge. Tunnelling or a crossing off the line can make a real activation energy far lower, and a repulsive centre's field adds to it. Marcus's is (released − λ)²/4λ, for the mean relaxation energy λ, where the two are within twofold. A capture is inverted if it releases more than the final charge's relaxation energy. Light's energies are vertical ones, between the level and that band's edge. They're given where they lie in the gap and both charges keep the carrier on the defect, and don't show that it glows. A width is at half height, for a Gaussian. It takes one vibration along the line for all those in the cell, and so is narrower than they would give wherever soft and stiff ones both take part. A cross-section is for direct capture by many phonons alone, into one final structure, and is the coefficient over √(3kT/m), with the density-of-states mass. It leaves out capture through excited or hydrogen-like states, other vibrations, Auger capture and light, so a real one can be far larger. The carrier is taken to be in its band, though many oxides trap holes by themselves. A host's atom between the sites, with an empty site beside it, has sometimes just swung aside by about 1 Å, with its bonds whole. A small v is a vacancy.", "notes_with_values_in_HSE06_unless_they_name_another_method": ["In this host HSE06 traps a hole with no defect, about 0.35 eV from its band's edge. So a defect binds one only by as much as its level is deeper than that.", "Some of these results are doubtful; see the notes after them."], "band_gap_eV": {"HSE06": 5.62, "DD-r²SCAN": 6.33, "HISS": 6.49, "r²SCAN": 4.47}, "level_above_valence_band_eV": {"HSE06": 0.69, "DD-r²SCAN": 1.07, "HISS": 1.15, "r²SCAN": 0.09}, "distance_between_the_minima_u½Å": {"HSE06": 2.93, "DD-r²SCAN": 3.04, "HISS": 3.11, "r²SCAN": 2.88}, "longest_move_of_an_atom_Å": {"HSE06": 0.23, "DD-r²SCAN": 0.22, "HISS": 0.22, "r²SCAN": 0.23}, "part_of_each_relaxation_energy_from_ions_beyond_the_cell_eV": 0.29, "states": [{"charge": 1, "net_spin_μB": 2, "structure_in_HSE06": "One La lies on a 7-fold site of Hf, with 8 O at 2.30 to 2.99 Å. One Ti lies on a 7-fold site of Hf, with 7 O at 1.85 to 2.53 Å. Those two atoms are 3.83 Å apart.", "relaxation_is_a_rough_one_from_an_extended_curve_in": "HSE06, DD-r²SCAN and r²SCAN", "relaxation_energy_eV": {"HSE06": 1.2, "DD-r²SCAN": 1.3, "HISS": 1.42, "r²SCAN": 0.88}, "phonon_energy_meV": {"HSE06": 33, "DD-r²SCAN": 32, "HISS": 33, "r²SCAN": 28}, "Huang_Rhys_factor": {"HSE06": 32.0, "DD-r²SCAN": 35.0, "HISS": 38.0, "r²SCAN": 24.0}}, {"charge": 0, "net_spin_μB": 1, "structure_in_HSE06": "One La lies on a 7-fold site of Hf, with 8 O at 2.30 to 2.93 Å. One Ti lies on a 7-fold site of Hf, with 6 O at 1.79 to 2.20 Å. Those two atoms are 3.78 Å apart.", "relaxation_energy_eV": {"HSE06": 1.5, "DD-r²SCAN": 1.48, "HISS": 1.54, "r²SCAN": 0.95}, "phonon_energy_meV": {"HSE06": 34, "DD-r²SCAN": 33, "HISS": 34, "r²SCAN": 31}, "Huang_Rhys_factor": {"HSE06": 39.0, "DD-r²SCAN": 39.0, "HISS": 40.0, "r²SCAN": 25.0}}], "electron_capture": {"reaction": "La_Hf–Ti_Hf(+1) + e⁻ → La_Hf–Ti_Hf(0)", "centre": "attractive", "energy_released_eV": {"HSE06": 4.93, "DD-r²SCAN": 5.26, "HISS": 5.35, "r²SCAN": 4.37}, "barrier_rests_on_an_extended_curve_in": "HSE06, DD-r²SCAN, HISS and r²SCAN", "barrier_on_the_curves_eV": {"DD-r²SCAN": "over 2.5", "HISS": "over 2.5", "r²SCAN": "over 2.5"}, "Marcus's_barrier_eV": {"HSE06": 2.37, "DD-r²SCAN": "over 2.5", "HISS": "over 2.5", "r²SCAN": "over 2.5"}, "emitted_light_eV": {"HSE06": 3.43, "DD-r²SCAN": 3.78, "HISS": 3.81, "r²SCAN": 3.43}, "its_width_at_0_K_eV": {"HSE06": 0.61, "DD-r²SCAN": 0.59, "HISS": 0.6}, "doubts_on_the_cross_section": "In HSE06 the capture releases over three times its relaxation energy, where one vibration gives far too little, and other routes usually take over. An attractive centre often captures much faster through its hydrogen-like states.", "direct_multiphonon_cross_section_at_300_K_cm²": {"HSE06": "under 1e-24", "DD-r²SCAN": "under 1e-24", "HISS": "under 1e-24", "r²SCAN": "under 1e-24"}, "in_HSE06": {"coupling_eV_per_u½Å": 0.022, "coupling_taken_at": "La_Hf–Ti_Hf(+1)", "Sommerfeld_factor_at_300_K": 9.2}}, "hole_capture": {"reaction": "La_Hf–Ti_Hf(0) + h⁺ → La_Hf–Ti_Hf(+1)", "centre": "neutral", "energy_released_eV": {"HSE06": 0.69, "DD-r²SCAN": 1.07, "HISS": 1.15, "r²SCAN": 0.09}, "barrier_rests_on_an_extended_curve_in": "HSE06, DD-r²SCAN and r²SCAN", "barrier_on_the_curves_eV": {"HSE06": 0.07, "DD-r²SCAN": 0.01, "HISS": 0.02}, "Marcus's_barrier_eV": {"HSE06": 0.08, "DD-r²SCAN": 0.02, "HISS": 0.02, "r²SCAN": 0.18}, "absorbed_light_that_frees_the_carrier_eV": {"HSE06": 2.19, "DD-r²SCAN": 2.55, "HISS": 2.69, "r²SCAN": 1.04}, "doubts_on_the_cross_section": "A value over 1.7e-14 cm² passes what s-wave scattering allows at 300 K, so it only shows that the capture is very fast.", "direct_multiphonon_cross_section_at_300_K_cm²": {"HSE06": 3.1e-15, "DD-r²SCAN": 2.4e-14, "HISS": 2e-14, "r²SCAN": 1.6e-17}, "its_range_among_the_hybrids_in_decades": 0.9, "in_HSE06": {"coupling_eV_per_u½Å": 0.036, "coupling_taken_at": "La_Hf–Ti_Hf(+1)", "Sommerfeld_factor_at_300_K": 1.0, "coefficient_at_300_K_cm³_per_s": 2.3e-08, "cross_section_cm²": {"150 K": 2.3e-15, "450 K": 3.7e-15}, "its_activation_energy_near_300_K_eV": 0.01}}, "agreement_between_methods": {"the_level_lies": {"in the gap's lower half": "HSE06, DD-r²SCAN, HISS and r²SCAN"}, "the_lower_barrier_on_the_curves_is": {"the hole's": "HSE06, DD-r²SCAN, HISS and r²SCAN"}, "the_electron's_capture_is": {"inverted": "HSE06, DD-r²SCAN, HISS and r²SCAN"}, "the_hole's_capture_is": {"not inverted": "HSE06, DD-r²SCAN, HISS and r²SCAN"}, "range_of_λ_among_the_hybrids_as_percent_of_its_mean": 9}, "atoms_in_HSE06": {"orbital_that_takes_the_carrier": "By Löwdin's projections at x = 0.5 and one k-point, which can make like atoms differ, it has 54% on O6 (mostly p), 22% on O1 (mostly p) and 5% on O14 (mostly p), and 3% on the half of the atoms that is furthest from the defect.", "bonds_and_near_distances_that_change_most_Å_from_+1_to_0": ["O1–O6 2.26 → 2.58", "O13–Ti1 2.532 → 2.747", "O2–Ti1 1.936 → 2.115", "O6–Ti1 2.144 → 1.987", "O1–La1 2.581 → 2.438", "O5–Ti1 2.062 → 2.196", "Zr1–O6 2.265 → 2.154"], "columns": "atom | place at x = 0, in Å from the defect's middle | move to x = 1, in Å | moments at x = 0 and 1, in μB | Bader charges likewise", "nearest_atoms": ["La1 | -1.39 -1.32 -0.06 | -0.04 0.02 0.01 | 0.06 0.05 | 2.21 2.21", "Ti1 | 1.39 1.32 0.06 | 0.09 -0.20 -0.07 | -0.02 0.00 | 2.42 2.42", "O1 | 0.78 -0.17 -0.86 | -0.21 0.01 -0.02 | 0.30 0.00 | -1.11 -1.25", "O2 | 0.00 2.19 1.09 | -0.01 -0.02 -0.02 | 0.00 0.00 | -1.34 -1.37", "O3 | 1.84 0.27 1.66 | 0.02 -0.06 -0.03 | 0.00 0.00 | -1.31 -1.31", "O4 | 2.29 2.51 -1.30 | -0.02 -0.01 0.00 | 0.00 0.00 | -1.35 -1.36", "O5 | 2.58 2.58 1.18 | 0.01 -0.01 0.02 | 0.00 0.00 | -1.35 -1.37", "O6 | 3.01 0.19 -0.77 | 0.09 0.07 0.02 | 0.62 0.00 | -0.95 -1.33", "O7 | -2.80 -2.56 1.26 | -0.01 -0.01 0.02 | 0.01 0.00 | -1.36 -1.37", "O8 | -2.25 0.66 -0.86 | -0.03 0.01 -0.03 | 0.49 0.48 | -1.04 -1.05", "O9 | -0.73 -0.41 2.00 | 0.00 -0.01 0.02 | 0.00 0.00 | -1.34 -1.34", "O10 | -0.15 -2.85 -1.40 | -0.03 -0.01 0.01 | 0.00 0.00 | -1.39 -1.39", "O11 | -0.02 -2.83 1.25 | -0.01 -0.01 0.00 | 0.02 0.01 | -1.36 -1.36", "O12 | -3.01 -2.55 -1.41 | -0.01 -0.01 0.00 | 0.00 0.00 | -1.38 -1.38", "O13 | -0.37 2.33 -1.45 | -0.07 0.07 -0.06 | 0.00 0.00 | -1.35 -1.34", "Zr1 | 3.60 1.24 -2.68 | -0.01 -0.03 0.07 | 0.00 0.00 | 2.74 2.74", "O14 | 5.61 -0.44 -0.84 | 0.08 -0.02 0.01 | 0.04 0.00 | -1.36 -1.38"]}, "curves_in_HSE06": {"columns": "x | Q in u½Å | the cell's energy in eV above its own minimum, of La_Hf–Ti_Hf(+1) | of La_Hf–Ti_Hf(0). Brackets mark a point that the curve leaves out, as one charge's electrons are changing their state there or before it, and a dash one that wasn't obtained.", "points": ["-1.41 | -4.13 | 2.622 | –", "-1.06 | -3.11 | 1.419 | –", "-0.72 | -2.10 | 0.617 | –", "-0.37 | -1.08 | 0.156 | (1.324)", "0.00 | 0.00 | 0.000 | 1.214", "0.25 | 0.73 | 0.066 | 0.678", "0.50 | 1.46 | 0.251 | 0.300", "0.75 | 2.19 | 0.532 | 0.075", "1.00 | 2.93 | (0.760) | 0.000", "1.34 | 3.93 | (0.880) | 0.139", "1.71 | 5.00 | (1.315) | 0.601", "2.08 | 6.09 | (2.090) | 1.404", "2.47 | 7.22 | (3.260) | 2.604"]}, "host_crystal": {"primitive_cell_Å": ["0.0000 5.0511 0.0000", "-0.0077 0.0000 5.0781", "5.2654 0.0000 -0.0080"], "supercell_matrix": [[-2, 1, -1], [1, -2, -1], [-1, -2, 1]], "nearest_image_Å": 12.5, "means_over_directions_in_r²SCAN": {"optical_permittivity": 4.88, "static_permittivity": 23.6, "mean_longitudinal_optical_phonon_meV": 83}, "masses_of_one_band_and_valley_in_HSE06": {"electron": {"density_of_states": 1.8, "harmonic_mean": 1.8}, "hole": {"density_of_states": 2.5, "harmonic_mean": 1.7}}}, "notes_on_the_results": {"notes_with_values_in_HSE06_unless_they_name_another_method": ["The search for starts, in HSE06 or r²SCAN, met a state well under its own lowest La_Hf–Ti_Hf(+1), at this charge or another, in which the host had rearranged further or another defect had formed. That state wasn't taken as a start.", "This La_Hf–Ti_Hf(0) lies 0.07 eV above the lowest that was found at that charge, and so is metastable. The level between the two charges' lowest states is at 0.62 eV from the valence band's edge.", "The search for starts, in HSE06 or r²SCAN, met a state well under its own lowest La_Hf–Ti_Hf(0), at this charge or another, in which the host had rearranged further or another defect had formed. That state wasn't taken as a start.", "In r²SCAN the carrier changes its orbital on the defect between the minima. The curves keep to one orbital, so barriers beyond that change are less sure.", "With no defect, this host traps two holes in HSE06 as an O–O bond, and this level is little deeper than that, if at all. "]}, "run_times": ["HSE06 relaxation and search for lower electronic states in our DFT code, 4 runs (144 atoms): 35 to 77 s each on one H100.", "HSE06 in our DFT code: both charges' relaxations, the points of both curves, and the searches for lower electronic states (144 atoms): 362 s on one H100.", "HSE06 relaxation of the perfect supercell, and band edges in the primitive cell, in our DFT code (144 atoms): 24 s on one H200.", "HSE06 electron–phonon couplings with the band edges in our DFT code (144 atoms): 103 s on one H100.", "DD-r²SCAN in our DFT code: both charges' relaxations, the points of both curves, and the searches for lower electronic states (144 atoms): 371 s on one H100.", "DD-r²SCAN relaxation of the perfect supercell, and band edges in the primitive cell, in our DFT code (144 atoms): 24 s on one H200.", "HISS in our DFT code: both charges' relaxations, the points of both curves, and the searches for lower electronic states (144 atoms): 414 s on one H100.", "HISS relaxation of the perfect supercell, and band edges in the primitive cell, in our DFT code (144 atoms): 34 s on one H200.", "r²SCAN in our DFT code: both charges' relaxations, the points of both curves, and the searches for lower electronic states (144 atoms): 1,761 s on 32 vCPUs (Intel Xeon 6975P-C).", "r²SCAN relaxation of the perfect supercell, and band edges in the primitive cell, in our DFT code (144 atoms): 17 s on 32 vCPUs (AMD EPYC)."]}